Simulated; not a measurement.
{"formula": "Nb4AlC3", "space_group": "P6_3/mmc", "property": "relaxed structure and ground state", "method": {"name": "HSEsol", "program": "dft", "in_general": "The crystal is relaxed with density functional theory in a plane-wave PAW code, using HSEsol, a hybrid of PBEsol with a quarter of exact exchange at short range, with spin. DFT starts from a learned potential's guess (PET-MAD or PET-OMat) where that lies near the starting structure, and from the starting structure too where the guess goes far. A few collinear magnetic orders are tried wherever a moment survives, and the relaxation keeps the starting symmetry unless such an order lowers it. All this is at 0 K, for perfectly ordered crystals, without zero-point energy, spin–orbit coupling, a Hubbard U or long-range dispersion forces. Here r²SCAN relaxes each crystal first and searches its magnetic orders. HSEsol then relaxes it again on a coarser k-mesh, and its energy is corrected to the usual mesh by the change that r²SCAN shows between the two. In HSE06, where we tested it, that leaves an error of about 2 meV per atom in an insulator, and up to 20 in a metal. Where both functionals give a crystal no moments and a gap of over 0.15 eV, and r²SCAN shows that the coarser mesh displaces its structure, that is corrected in the same way.", "caveats": ["HSEsol keeps HSE06's screening length, which HSE06's authors chose partly by its agreement with 13 solids' measured band gaps."]}, "notes": ["HSEsol began from r²SCAN's result, and ran on a coarser k-mesh. Its energy is corrected to the usual mesh by the change that r²SCAN shows between the two, which in a metal leaves it uncertain by 5 to 20 meV per atom."], "structure": {"cell": {"a": 3.111, "c": 24.005}, "sites": [["Nb", "4e", 0, 0, 0.1568], ["Nb", "4f", "1/3", "2/3", 0.0552], ["Al", "2c", "1/3", "2/3", 0.25], ["C", "2a", 0, 0, 0], ["C", "4f", "1/3", "2/3", 0.6082]], "relaxed_in": "HSEsol", "starting_structure": "a calculated one from the Materials Project", "before_relaxation": {"space_group": "P6_3/mmc", "cell": {"a": 3.16, "c": 24.365}, "sites": [["Nb", "4e", 0, 0, 0.1572], ["Nb", "4f", "1/3", "2/3", 0.0552], ["Al", "2c", "1/3", "2/3", 0.25], ["C", "2a", 0, 0, 0], ["C", "4f", "1/3", "2/3", 0.6087]]}}, "values": {"volume_Å3_per_atom": 12.58, "density_g_per_cm3": 7.17, "formation_energy_eV_per_atom": -0.737, "band_gap_eV": 0.0, "magnetic_order": "none"}, "notes_on_the_results": {"notes": ["Relaxed Nb₄AlC₃: space group P6_3/mmc, 16 atoms in the primitive cell, 12.58 Å³ per atom, 7.17 g/cm³", "Neighbours: Nb1 has 3 C at 2.14 Å, 3 Al at 2.87 Å and 9 Nb (3 at 3.03 and 6 at 3.11 Å). Nb2 has 6 C (3 at 2.20 and 3 at 2.23 Å) and 12 Nb (3 at 3.03, 6 at 3.11 and 3 at 3.20 Å) [NbC₆ octahedron]. Al has 6 Nb at 2.87 Å and 6 Al at 3.11 Å [anticuboctahedron]. C1 has 6 Nb at 2.23 Å. C2 has 6 Nb (3 at 2.14 and 3 at 2.20 Å).", "Formation energy: −0.737 eV per atom, from bcc Nb (space group Im-3m), fcc Al (space group Fm-3m) and graphite (space group P6_3/mmc).", "Magnetism: no moments. No lower state with moments came from a search in r²SCAN, or from a start with high spins in HSEsol.", "r²SCAN had relaxed the crystal to 12.97 Å³ per atom.", "Band gap (HSEsol): none, so it is a metal."]}, "run_times": {"this_calculation": ["r²SCAN single point, 7 runs (16 atoms): from 6 s (242 k-points, light settings) to 22 s (512 k-points) on 4 vCPUs, summing to 86 s.", "r²SCAN relaxation (16 atoms, 288 k-points, 5 steps): 24 s on 4 vCPUs (Intel Xeon 6975P-C).", "HSEsol single point, 3 runs (16 atoms, 64 k-points): from 25 s to 2.1 min (spin-polarised) on 16 vCPUs (AMD EPYC), summing to 3.4 min.", "HSEsol relaxation (16 atoms, 64 k-points, 7 steps): 2.0 min on 16 vCPUs (AMD EPYC).", "Together these used 93 vCPU-minutes."]}}